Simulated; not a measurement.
{"formula": "IrPdB", "space_group": "P2_1/m", "property": "plasma frequency and Fermi velocity", "method": {"name": "r²SCAN", "program": "The DFT code and BoltzTraP2 26.3.1", "known_error": "In our tests on 28 metals, its plasma frequencies missed the measured ones by 13% in the median and were mostly too high, most of all in the magnets Fe and FeSn, at 1.7 and 2.6 times the measured."}, "notes": ["BoltzTraP2 interpolated the bands from 1948 irreducible k-points. The sums over the Fermi surface are at 300 K, without spin–orbit coupling. The plasma frequency is Drude's, unscreened. All electrons are taken to have one mean free path λ, which isn't calculated. Correlations that make electrons heavier are left out."], "values": {"plasma_frequency_eV": 5.08, "rms_fermi_velocity_1e5_m_per_s": 6.24, "resistivity_times_mean_free_path_1e-16_ohm_m2": 12.4, "lowest_plasma_frequency_eV": 4.41, "highest_plasma_frequency_eV": 5.83, "resistivity_times_mean_free_path_along_best_axis_1e-16_ohm_m2": 9.87, "resistivity_times_mean_free_path_along_worst_axis_1e-16_ohm_m2": 15.4}, "structure": {"cell": {"a": 4.074, "b": 3.6, "c": 5.501, "beta": 111.14}, "sites": [["Ir", "2e", 0.2352, 0.25, 0.4659], ["Pd", "2e", 0.231, 0.25, 0.9549], ["B", "2e", 0.6658, 0.25, 0.313]], "relaxed_in": "r²SCAN", "starting_structure": "a calculated one from the Alexandria database"}, "ground_state": {"method": "r²SCAN", "program": "dft", "energy_above_hull_meV_per_atom": 29, "magnetic_order": "none"}, "notes_on_the_results": {"notes": ["The plasma frequency is 5.83 eV at 10° from c, 4.89 along b and 4.41 at 10° from the normal to the bc plane, with a root mean square of 5.08. On their own k-mesh, these sums have 0.32 states per eV and atom at the Fermi level.", "The resistivity times λ is 9.87 × 10⁻¹⁶ Ω m² at 6° from c, 13.3 along b and 15.4 at 6° from the normal to the bc plane, with a harmonic mean of 12.4.", "The remaining notes are on the crystal's structure and ground state.", "The crystal lies 29 meV per atom above another structure of this formula, a measured one (COD 1511191) in space group Fdd2."]}, "run_times": {"this_property": ["r²SCAN single point with band energies, 3 runs (6 atoms, 560 k-points): from 20 s to 33 s (both of those: bands at 320 k-points) on 4 vCPUs (Intel Xeon), summing to 78 s.", "r²SCAN single point with band energies, 3 runs (6 atoms, 560 k-points): from 5 s to 8 s (both of those: bands at 974 k-points) on 16 vCPUs, summing to 21 s.", "BoltzTraP2, band interpolation and Boltzmann transport, 3 runs (6 atoms, 5 bands): from 8 s (276 irreducible k-points) to 20 s (1,948 irreducible k-points) on 4 vCPUs (AMD EPYC), summing to 37 s.", "Together these used 13 vCPU-minutes."]}}